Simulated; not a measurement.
{"material": "amorphous SiO₂/largely crystalline HfO₂ with an oxide layer of 50% Dy and 50% P", "family": "dipole layers between amorphous silica and largely crystalline hafnia", "design": {"dopant": "Dy", "codopant": "P", "share": 50}, "added_cations_1e14_per_cm2": {"Dy": 3.63, "P": 3.63}, "method": "Learned potentials made this structure. NEP89 quenched the two films, and PET-MAD relaxed them, and then, with every mass set to 25 u, melted the middle of the stack at 5000 K, held it at 3200 K for 4.5 ps, cooled it to 1400 K in 9 ps and then to 100 K, and relaxed it. r²SCAN in our DFT code at 500 eV (PAW, Γ point, dipole correction) then relaxed it for up to 12 steps, towards 0.12 eV/Å. Atoms tagged 0 stayed where the potentials put them, and those tagged 2 moved as one body. The undoped stacks' and crystalline oxides' values were calculated beforehand in our DFT code, with the same PAW files. A threshold shift is the vacuum step of a blank, which is the same stack with a layer of HfO₂, less this stack's. The learned potential is poor for open 4f shells, so it melted Y in place of Dy, and only the DFT relaxation tells the two apart. There Dy is trivalent, with its 4f electrons held in the core, so their levels are left out of the gap. In trials with P alone, no chain of bonds joined the silica to the hafnia in 3 of 16 cells. The shift of such a cell is that of two separate faces with the oxide between them, and not of a bonded gate stack.", "check_against_measurements": "This method missed its check: for six elements, differences between mean shifts were 0.32 V off, where 0.25 was allowed and predicting no change gives 0.44. That supports a large change's direction, and not its size. The other quantities are unchecked. Measured with Dy alone, in other stacks: about −0.25 V from a 1 nm cap, of which an unknown share reached the interface (Van Elshocht et al., Journal of Vacuum Science and Technology B 27, 209, 2009). No measured shift was compared for P.", "limits": "There is no silicon channel, gate metal or fixed charge, and the layer was put at the interface by hand. The potentials have no explicit long-range electrostatics. PET-MAD's energies favour large dipoles more than r²SCAN's do, so it probably exaggerates differences between layers. The slab's free faces can set its gap. The melt's height is fixed by an assumed volume for each oxide, which the added thickness mostly repeats.", "note": "This is one small glass. Its step scatters from glass to glass by 0.6 to 1.2 V, depending on the layer, so only the mean of many is a prediction. A state's shares are as our DFT code divides it among the atoms, and another division would give other shares.", "caution": "Some of these results are doubtful; see the notes after them.", "zero_of_the_shifts": "The blank only adds HfO₂ to HfO₂, which should shift nothing, yet its vacuum step lies 0.26 ± 0.05 V from that of the stack with no layer, for an unknown cause. So the zero of these shifts is unsure by about that much, and those from the blank were mostly more negative than the measured ones. This layer's mean shift is negative from the blank and positive from the stack with no layer, so the calculation doesn't show which way it moves a threshold.", "threshold_shift_of_all_cells_V": {"mean": -0.204, "standard_error": 0.08, "cells": 128, "mean_from_the_stack_with_no_layer": 0.061}, "r2SCAN": {"vacuum_step_hafnia_less_silica_eV": -2.627, "slab_gap_eV": 3.841, "highest_filled_state_shares": {"Si": 0.01, "O": 0.95, "Hf": 0.02, "P": 0.0, "Dy": 0.01}, "lowest_empty_state_shares": {"Si": 0.0, "O": 0.38, "Hf": 0.61, "P": 0.0, "Dy": 0.0}, "threshold_shift_V": 0.933, "largest_force_left_eV_per_angstrom": 0.095, "dopants": {"Dy": {"effective_coordination_number": 5.41, "oxygen_bond_angstrom": 2.274, "share_of_its_oxygens_on_Si": 0.19, "share_of_its_oxygens_on_Hf": 0.62}, "P": {"effective_coordination_number": 3.98, "oxygen_bond_angstrom": 1.539, "share_of_its_oxygens_on_Si": 0.19, "share_of_its_oxygens_on_Hf": 0.56}}, "Si_O_Si_bridges": 43, "oxygens_on_one_Si": 10, "O_O_bonds": 0}, "structure_from_the_learned_potentials": {"cell_angstrom": [10.5, 10.5, 30.0], "elements": "Si O O O O O Si O O O O O Si Si O Si O O O Si O O O Si O Si Si Si O O Si Si O Si Si Si O O O Si Si O Si O O Si O O O O O Si O Si O O O O Si O Si O Si O O O O O O O O O O O O O O O Hf Hf O O O O O Hf Hf Hf Hf O O O O O O O Hf O Hf Hf O Hf O Hf Hf O O O O O Hf O O O O O O Hf O O O Hf O O Hf Hf O Hf O O Hf O Hf Hf O Hf O O O O O O Hf Hf O O O P O O O O O O O O O Dy O P O O P Dy O Dy P Dy", "tags": "110111110011111110000100100001110110001000001000001010101010001011100111111222121221212111212211212222212221112112122112121111122212212211122211111111111111111111111111", "positions_angstrom": [[10.069, 1.609, 11.858], [4.338, 5.093, 12.791], [5.498, 1.942, 7.869], [10.496, 0.33, 14.887], [8.496, 1.49, 12.171], [3.472, 8.266, 9.678], [2.611, 6.926, 9.445], [3.358, 6.773, 14.521], [8.62, 5.064, 6.77], [3.021, 6.167, 8.076], [3.703, 1.394, 12.682], [7.692, 3.453, 10.759], [4.81, 8.568, 10.532], [7.148, 2.312, 11.78], [4.991, 7.401, 11.638], [8.302, 5.4, 13.828], [5.726, 5.166, 10.618], [2.45, 4.68, 5.867], [6.457, 4.384, 8.099], [3.416, 8.642, 6.331], [3.221, 0.674, 7.51], [8.048, 5.75, 9.466], [1.993, 8.897, 7.127], [6.089, 3.212, 7.047], [8.203, 6.874, 14.501], [8.752, 9.887, 7.392], [2.376, 6.126, 6.561], [6.188, 8.374, 7.882], [5.011, 3.895, 6.044], [3.738, 1.552, 9.967], [4.513, 5.868, 11.406], [4.475, 1.019, 11.339], [9.232, 0.253, 6.092], [7.348, 5.032, 10.773], [0.592, 3.828, 13.884], [0.744, 7.982, 7.653], [3.233, 3.182, 7.862], [9.786, 8.64, 7.564], [1.084, 7.464, 9.189], [7.53, 5.58, 7.886], [8.826, 3.444, 6.671], [0.48, 1.343, 7.71], [0.002, 1.269, 6.15], [3.533, 9.895, 5.3], [3.06, 5.905, 10.636], [3.462, 3.5, 6.263], [7.404, 2.807, 6.2], [4.726, 8.61, 7.264], [8.807, 0.345, 8.711], [3.287, 2.171, 5.356], [2.45, 2.278, 18.287], [3.953, 1.818, 8.411], [0.35, 2.758, 12.684], [2.821, 0.724, 5.903], [4.226, 4.289, 15.229], [9.991, 2.781, 5.743], [6.03, 1.419, 11.061], [9.069, 2.975, 8.213], [8.913, 8.195, 15.059], [6.768, 6.92, 7.464], [9.789, 1.638, 8.77], [0.836, 6.633, 6.723], [3.43, 5.165, 14.11], [7.237, 9.408, 7.218], [4.568, 9.9, 11.346], [10.342, 1.806, 10.276], [9.847, 4.868, 13.853], [3.229, 7.18, 5.65], [1.272, 0.677, 5.389], [7.813, 5.553, 12.266], [7.486, 4.469, 14.885], [6.065, 8.581, 9.486], [9.81, 2.438, 17.648], [2.314, 5.155, 17.039], [0.878, 7.002, 19.085], [10.088, 5.397, 24.65], [2.031, 5.403, 24.69], [7.6, 3.655, 22.882], [2.666, 3.533, 20.227], [0.883, 0.147, 24.27], [9.843, 10.468, 19.139], [10.126, 3.646, 22.693], [2.033, 8.896, 24.69], [2.17, 0.005, 19.303], [4.833, 5.409, 24.631], [0.525, 0.21, 20.652], [3.464, 8.902, 23.155], [9.883, 3.511, 20.51], [2.471, 7.305, 20.355], [3.734, 8.825, 21.083], [4.835, 1.908, 24.633], [0.982, 8.658, 20.947], [10.125, 7.149, 22.694], [4.874, 7.154, 22.673], [8.925, 1.731, 20.981], [0.891, 4.171, 19.333], [8.716, 5.404, 23.178], [4.167, 7.063, 19.325], [8.716, 1.905, 23.177], [0.884, 7.149, 24.272], [7.602, 7.156, 22.882], [6.124, 0.157, 24.265], [4.833, 8.906, 24.629], [0.836, 6.65, 17.106], [0.885, 3.648, 24.272], [2.345, 0.149, 22.872], [4.873, 3.652, 22.677], [3.584, 1.882, 21.034], [6.31, 1.303, 20.396], [6.651, 5.661, 17.954], [6.126, 3.656, 24.265], [2.78, 5.463, 21.087], [6.209, 9.235, 20.219], [7.273, 5.406, 24.694], [0.991, 2.161, 20.785], [2.348, 3.652, 22.875], [10.089, 8.905, 24.649], [0.972, 3.54, 17.229], [9.682, 8.785, 13.691], [2.035, 1.898, 24.689], [2.406, 7.869, 16.537], [6.126, 7.156, 24.262], [9.43, 5.435, 21.135], [7.923, 9.325, 15.649], [5.484, 7.508, 20.676], [4.603, 4.948, 17.357], [4.325, 0.477, 18.317], [3.465, 1.901, 23.158], [7.276, 1.908, 24.7], [7.598, 0.158, 22.883], [4.708, 0.316, 20.464], [7.273, 8.908, 24.695], [3.464, 5.404, 23.157], [7.853, 0.104, 20.016], [2.345, 7.152, 22.87], [8.716, 8.907, 23.176], [8.74, 8.925, 21.06], [4.901, 1.212, 15.288], [7.472, 0.078, 18.102], [4.872, 0.155, 22.676], [10.093, 1.898, 24.646], [10.124, 0.145, 22.69], [9.864, 7.343, 20.556], [5.954, 2.866, 14.985], [2.306, 0.383, 16.726], [1.945, 4.711, 13.695], [6.695, 5.898, 20.458], [0.266, 9.897, 13.712], [8.239, 4.26, 19.22], [5.887, 3.507, 16.945], [10.054, 7.904, 16.186], [7.526, 1.753, 15.899], [4.072, 4.192, 19.061], [10.131, 5.053, 16.918], [6.449, 2.874, 13.092], [0.84, 3.055, 15.286], [1.665, 9.331, 13.762], [3.071, 0.371, 14.5], [4.304, 9.023, 15.358], [7.537, 5.657, 19.19], [0.168, 0.158, 12.342], [4.747, 6.892, 16.579], [2.795, 0.758, 18.099], [6.104, 10.361, 16.437], [8.545, 6.818, 19.051], [8.138, 3.765, 16.937], [3.714, 7.66, 15.768], [9.302, 0.449, 16.849]]}, "structure_after_r2SCAN": {"cell_angstrom": [10.5, 10.5, 30.0], "elements": "Si O O O O O Si O O O O O Si Si O Si O O O Si O O O Si O Si Si Si O O Si Si O Si Si Si O O O Si Si O Si O O Si O O O O O Si O Si O O O O Si O Si O Si O O O O O O O O O O O O O O O Hf Hf O O O O O Hf Hf Hf Hf O O O O O O O Hf O Hf Hf O Hf O Hf Hf O O O O O Hf O O O O O O Hf O O O Hf O O Hf Hf O Hf O O Hf O Hf Hf O Hf O O O O O O Hf Hf O O O P O O O O O O O O O Dy O P O O P Dy O Dy P Dy", "tags": "110111110011111110000100100001110110001000001000001010101010001011100111111222121221212111212211212222212221112112122112121111122212212211122211111111111111111111111111", "positions_angstrom": [[10.116, 1.76, 11.827], [4.403, 5.163, 12.753], [5.498, 1.942, 7.869], [10.608, 0.49, 14.791], [8.557, 1.606, 12.205], [3.475, 8.297, 9.677], [2.619, 6.953, 9.433], [3.413, 6.997, 14.354], [8.62, 5.064, 6.77], [3.021, 6.167, 8.076], [3.774, 1.531, 12.65], [7.725, 3.524, 10.748], [4.813, 8.624, 10.521], [7.194, 2.391, 11.774], [5.006, 7.459, 11.626], [8.332, 5.605, 13.737], [5.757, 5.235, 10.564], [2.45, 4.68, 5.867], [6.457, 4.384, 8.099], [3.416, 8.642, 6.331], [3.221, 0.674, 7.51], [8.09, 5.786, 9.432], [1.993, 8.897, 7.127], [6.089, 3.212, 7.047], [8.234, 7.097, 14.374], [8.752, 9.887, 7.392], [2.376, 6.126, 6.561], [6.188, 8.374, 7.882], [5.011, 3.895, 6.044], [3.771, 1.582, 9.971], [4.548, 5.931, 11.356], [4.528, 1.073, 11.324], [9.232, 0.253, 6.092], [7.376, 5.101, 10.73], [0.626, 4.034, 13.785], [0.744, 7.982, 7.653], [3.233, 3.182, 7.862], [9.786, 8.64, 7.564], [1.089, 7.476, 9.191], [7.53, 5.58, 7.886], [8.826, 3.444, 6.671], [0.48, 1.343, 7.71], [0.002, 1.269, 6.15], [3.533, 9.895, 5.3], [3.082, 5.938, 10.626], [3.462, 3.5, 6.263], [7.404, 2.807, 6.2], [4.726, 8.61, 7.264], [8.807, 0.345, 8.711], [3.287, 2.171, 5.356], [2.52, 2.608, 18.157], [3.953, 1.818, 8.411], [0.388, 2.954, 12.598], [2.821, 0.724, 5.903], [4.228, 4.53, 15.182], [9.991, 2.781, 5.743], [6.096, 1.452, 11.085], [9.069, 2.975, 8.213], [8.947, 8.421, 14.925], [6.768, 6.92, 7.464], [9.789, 1.638, 8.77], [0.836, 6.633, 6.723], [3.453, 5.372, 14.02], [7.237, 9.408, 7.218], [4.583, 9.957, 11.342], [10.358, 1.892, 10.248], [9.871, 5.056, 13.784], [3.229, 7.18, 5.65], [1.272, 0.677, 5.389], [7.839, 5.693, 12.188], [7.493, 4.702, 14.795], [6.068, 8.612, 9.482], [9.848, 2.739, 17.552], [2.35, 5.44, 16.916], [0.939, 7.348, 18.94], [10.149, 5.775, 24.492], [2.092, 5.78, 24.532], [7.66, 4.032, 22.724], [2.722, 3.901, 20.095], [0.944, 0.525, 24.112], [9.907, 10.816, 18.977], [10.186, 4.024, 22.535], [2.093, 9.274, 24.532], [2.245, 0.359, 19.221], [4.893, 5.786, 24.474], [0.572, 0.572, 20.502], [3.524, 9.279, 22.997], [9.931, 3.871, 20.344], [2.53, 7.681, 20.181], [3.798, 9.194, 20.93], [4.895, 2.286, 24.475], [1.039, 9.022, 20.802], [10.186, 7.526, 22.536], [4.934, 7.531, 22.515], [8.98, 2.092, 20.819], [0.95, 4.521, 19.195], [8.777, 5.782, 23.02], [4.225, 7.451, 19.15], [8.776, 2.282, 23.019], [0.944, 7.527, 24.114], [7.662, 7.534, 22.724], [6.184, 0.534, 24.107], [4.893, 9.284, 24.471], [0.881, 6.924, 16.975], [0.945, 4.026, 24.114], [2.406, 0.526, 22.714], [4.933, 4.03, 22.519], [3.655, 2.251, 20.891], [6.372, 1.676, 20.165], [6.715, 6.015, 17.787], [6.186, 4.033, 24.107], [2.848, 5.847, 20.934], [6.275, 9.607, 20.118], [7.333, 5.784, 24.536], [1.044, 2.519, 20.646], [2.408, 4.03, 22.717], [10.149, 9.283, 24.491], [1.011, 3.824, 17.097], [9.758, 8.963, 13.567], [2.095, 2.276, 24.532], [2.427, 8.131, 16.337], [6.186, 7.534, 24.104], [9.476, 5.808, 20.978], [7.975, 9.583, 15.478], [5.532, 7.881, 20.515], [4.662, 5.25, 17.231], [4.376, 0.792, 18.179], [3.525, 2.279, 23.0], [7.336, 2.286, 24.542], [7.658, 0.536, 22.725], [4.772, 0.693, 20.305], [7.333, 9.285, 24.538], [3.524, 5.781, 22.999], [7.91, 0.453, 19.838], [2.405, 7.529, 22.712], [8.776, 9.285, 23.018], [8.806, 9.295, 20.906], [4.891, 1.473, 15.268], [7.524, 0.301, 17.943], [4.932, 0.532, 22.518], [10.153, 2.276, 24.488], [10.184, 0.523, 22.533], [9.919, 7.712, 20.39], [5.947, 3.106, 14.923], [2.31, 0.665, 16.654], [1.964, 4.938, 13.604], [6.77, 6.302, 20.285], [0.365, 10.045, 13.619], [8.296, 4.632, 19.07], [5.942, 3.795, 16.877], [10.07, 8.13, 16.063], [7.55, 2.002, 15.818], [4.139, 4.538, 18.953], [10.182, 5.326, 16.776], [6.484, 3.005, 13.055], [0.898, 3.252, 15.182], [1.754, 9.469, 13.679], [3.06, 0.606, 14.451], [4.321, 9.278, 15.169], [7.605, 6.032, 19.017], [0.285, 0.332, 12.273], [4.778, 7.18, 16.418], [2.847, 1.087, 17.99], [6.161, 10.582, 16.28], [8.623, 7.182, 18.868], [8.171, 4.048, 16.824], [3.741, 7.914, 15.583], [9.33, 0.756, 16.681]]}, "notes_on_the_results": {"known_limit": "Where our DFT code holds a lanthanide's 4f shell in the core, it uses pslibrary's PAW files with an added f projector. That projector was set by agreement with VASP, so a repeat in VASP isn't wholly independent. "}, "run_times": ["melt and quench of 2 cells with the learned potential PET-MAD, 64 runs (168 atoms): 2,572 to 6,268 s each on 4 vCPUs (AMD EPYC, Intel Xeon).", "r²SCAN relaxation in our DFT code, 128 runs (168 atoms): 143 to 1,090 s each on 16 vCPUs (AMD EPYC, Intel Xeon).", "HSE06 single point in our DFT code, 4 runs (168 atoms): 658 to 1,428 s each on 16 vCPUs (AMD EPYC, Intel Xeon)."]}